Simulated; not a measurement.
{"formula": "MgHgSe2", "space_group": "I-42d", "property": "dielectric response", "method": {"name": "r²SCAN perturbation theory for the field, and r²SCAN+rVV10 finite displacements for the vibrations, at 0 K", "program": "dft", "known_error": "In our tests against measurements, in r²SCAN, electronic permittivities of main-group and closed-shell compounds were typically 4% too high (65 crystals), and static ones under 20 were 4% off (85, mostly measured at room temperature)."}, "notes": ["In our tests on crystals that have gaps under 1.5 eV and no Pb or Bi, the electronic permittivity was up to 40% off.", "The indices and the reflectance, at normal incidence, hold well below the gap and above the vibrations, and the polarisability is by Clausius and Mossotti's relation. A single permittivity is a mean over directions, and the single index and the reflectance follow from the mean electronic permittivity. The principal indices are listed lowest first, and the birefringence is their spread.", "Tensors have x along a and y in the plane of a and b, and a Born tensor is that of the atom at its site's listed position, with a row for each direction of the field.", "The listed frequencies are harmonic, at Γ and transverse, with each degenerate set given once. Stability away from Γ wasn't calculated.", "The static permittivity is for a cell that keeps its shape, so it leaves out any part from a piezoelectric strain.", "The values leave out spin–orbit coupling.", "The remaining notes are on the crystal's structure and ground state.", "The gap in r²SCAN+rVV10 is typically 20 to 30% too narrow, by our tests."], "caution": "Some of these results are doubtful; see the notes after them.", "values": {"static_permittivity": 12.7, "electronic_permittivity": 6.49, "ionic_permittivity": 6.23, "refractive_index": 2.55, "principal_refractive_indices": [2.541, 2.541, 2.56], "birefringence": 0.018, "reflectance_below_the_gap": 0.19, "electronic_polarisability_Å3_per_formula_unit": 16.9, "static_permittivity_tensor": [[11.9, 0, 0], [0, 11.9, 0], [0, 0, 14.4]], "electronic_permittivity_tensor": [[6.46, 0, 0], [0, 6.46, 0], [0, 0, 6.55]], "born_charges_e": [{"site": "Mg", "mean": 1.93, "tensor": [[1.99, 0.38, 0], [-0.38, 1.99, 0], [0, 0, 1.8]]}, {"site": "Hg", "mean": 2.62, "tensor": [[2.55, -0.35, 0], [0.35, 2.55, 0], [0, 0, 2.77]]}, {"site": "Se", "mean": -2.27, "tensor": [[-2.31, 0, 0], [0, -2.23, 0.12], [0, 0.08, -2.28]]}], "infrared_active_frequencies_cm-1": [26, 42, 71, 132, 158, 161, 272, 282, 291], "permittivity_that_each_adds": [0.57, 1.7, 0.98, 0.87, 0.57, 0.27, 0.35, 0.57, 0.33], "other_optical_frequencies_cm-1": [43, 159, 163, 164, 173, 295], "highest_polar_longitudinal_frequency_cm-1": 314}, "structure": {"cell": {"a": 6.01, "c": 12.147}, "sites": [["Mg", "4a", 0, 0, 0], ["Hg", "4b", 0, 0, 0.5], ["Se", "8d", 0.2347, 0.25, 0.125]], "relaxed_in": "r²SCAN+rVV10", "starting_structure": "a calculated one from the Alexandria database"}, "ground_state": {"method": "r²SCAN+rVV10", "program": "dft", "energy_above_hull_meV_per_atom": 36, "magnetic_order": "none"}, "notes_on_the_results": {"notes": ["The least direct gap is only 1.21 eV in r²SCAN+rVV10, whose gaps are usually too narrow, so the electronic permittivity and the figures that grow with it may be too large. In our tests r²SCAN's ε∞ was 7% above measurement in GaAs, but 29% in Cu₂O, whose band edge has d states.", "Of the 6.23 that the ions add to the mean permittivity, 1.70 comes from the vibration at 42 cm⁻¹ (kinetic energy 49% Se, 35% Hg and 17% Mg), 0.98 from that at 71 cm⁻¹ (58% Se, 24% Hg and 19% Mg) and 0.87 from that at 132 cm⁻¹ (64% Se and 29% Hg). The lowest vibration that adds 0.1 or more is at 26 cm⁻¹ (80% Hg and 18% Se), and adds 0.57. The polar vibrations' mean frequency, weighted by what each adds and taken over inverse squares, is 54 cm⁻¹.", "The lowest optical vibration's kinetic energy is 80% Hg and 18% Se, and the highest one's 89% Mg and 10% Se."]}, "run_times": {"this_property": ["r²SCAN+rVV10 finite-difference Γ-point phonons with their ground state (8 atoms, 5×5×5 k-mesh): 74 s on 16 vCPUs (Intel Xeon).", "r²SCAN DFPT permittivity and Born charges with their ground state (8 atoms, 5×5×5 k-mesh, 8×8×8 k-mesh for the density and further k-points of its own for the field's response): 46 s on 16 vCPUs (Intel Xeon).", "Together these used 32 vCPU-minutes."]}}